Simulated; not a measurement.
{"formula": "GaAlN2", "space_group": "P3m1", "property": "point defect", "of": {"defect": "Mg on Al's site"}, "method": {"name": "HSE06 supercell at one k-point, with the atoms held where r²SCAN left them after a search in PBEsol, and corrected for its size", "program": "VASP 6.6.1, with our DFT code for the band gap and the permittivities, and pydefect 0.10.1 for the correction", "known_error": "Only two deep acceptors' levels were checked, which were 0.06 and 0.13 eV deeper than measured; it binds localised holes less deeply than our study in r²SCAN, by up to 2 eV in the widest gaps."}, "notes": ["Charges from +1 to −1 were calculated, in a supercell of 64 atoms whose images lie 9.8 Å apart. There, at one mean-value k-point, away from Γ, VASP relaxed six defect structures with PBEsol, and then, with r²SCAN, the best at each charge that the defect held. A relaxation stops, often at its first step in the second functional, once it is predicted to gain under 4 meV more in the first or 8 meV in the second, and that gain is counted. One that runs out of steps may have up to 50 meV left. The size correction (after Kumagai and Oba) uses a static permittivity of 8.6 to 9.7 by axis.", "Only the nearest neighbours are listed, so longer bonds may be left out.", "The remaining notes are on the crystal's structure and ground state.", "The gap in r²SCAN is typically 20 to 30% too narrow, by our tests."], "caution": "Some of these results are doubtful; see the notes after them.", "values": {"host_band_gap_eV": 4.21, "stable_charges": [0, -1], "further_charges_may_be_stable": true, "transition_levels": [{"charges": "0/-1", "above_valence_band_eV": 0.41, "below_conduction_band_eV": 3.8}]}, "structure": {"cell": {"a": 3.143, "c": 5.093}, "sites": [["Ga", "1a", 0, 0, 0], ["Al", "1b", "1/3", "2/3", 0.498], ["N", "1a", 0, 0, 0.3851], ["N", "1b", "1/3", "2/3", 0.8698]], "relaxed_in": "r²SCAN", "starting_structure": "a calculated one from the Materials Project"}, "ground_state": {"method": "r²SCAN", "program": "our DFT code", "energy_above_hull_meV_per_atom": 8, "magnetic_order": "none"}, "notes_on_the_results": {"notes": ["VASP then ran HSE06 on two of the defect's structures and on the perfect cell, with the atoms held. Those are the states that were stable in r²SCAN or might become so, and the hybrid hasn't tested any other charge. The valence-band top is the perfect cell's highest level, moved by r²SCAN's step from its k-point to the true top, and the gap of 4.2 eV is HSE06's by our DFT code.", "As the Fermi level rises through the gap, the defect's charge goes from 0 to −1. (0/−1) lies 0.41 eV above the valence-band top and 3.80 eV below the conduction-band bottom. No positive state was found to be stable in the gap (but no starting structure put a second hole into the first one's distortion).", "Counting from the valence-band top, the study from r²SCAN's energies, in the same gap, has (0/−1) at 0.65 eV. That study's energy at a charge of 0 isn't plain r²SCAN's, whose self-interaction tends to spread a carrier. The trapped hole's energy is taken from its orbital, as calculated in the same structure without that carrier.", "At a charge of −1, it has 4 N at 2.03 Å, where Al had 4 N at 1.90 Å. At a charge of 0, with one unpaired electron and 62% of the atoms' spin on one N, it has 4 N at 2.01 to 2.20 Å, where Al had 4 N at 1.90 Å.", "With self-interaction taken out, the study in r²SCAN traps a hole 0.65 eV from the valence-band top, at a charge of 0. Methods can differ by half an eV or more on such a carrier, even on one structure.", "HSE06 often makes so wide a gap too narrow, by a few tenths of an eV or, in the widest, by over 2 eV, so levels may lie further from one edge or both than is given, and one just inside the true gap may be missed."]}, "run_times": {"this_property": ["Our DFT code, r²SCAN single point (4 atoms, 243 k-points): 3 s on 4 vCPUs (AMD EPYC 9R45).", "Our DFT code, HSE06 single point (4 atoms, 144 k-points): 5 s on 16 vCPUs (AMD EPYC).", "Our DFT code, r²SCAN single point with band energies (4 atoms, 450 k-points, bands at 4 k-points): 4 s on 4 vCPUs (AMD EPYC).", "Our DFT code, r²SCAN DFPT Γ-point phonons, permittivity and Born charges with their ground state (4 atoms, 243 k-points, further k-points of its own for the field's response): 25 s on 4 vCPUs (Intel Xeon Platinum 8259CL).", "pydefect, finite-size charge corrections, 12 runs: 2 to 3 s each on 4 vCPUs (Intel Xeon), summing to 26 s.", "Its runs, timed or not, include those on the perfect crystal, and the semilocal search for the defect's structures."]}}